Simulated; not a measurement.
{"formula": "BaSc(BO3)2", "space_group": "C2/c", "property": "band gap", "method": {"name": "HSE06, without phonons or spin–orbit coupling", "program": "dft", "known_error": "We have no test on such magnets, and in our tests on 44 magnetic insulators of 3d metals HSE06 missed the measured gap by 0.7 eV on average."}, "notes": ["The least direct gap is taken within one spin.", "Coordinates of k are in the reciprocal axes of the conventional cell.", "The remaining notes are on the crystal's structure and ground state.", "r²SCAN can choose the wrong magnetic order, or give one to a crystal that really has none."], "structure": {"cell": {"a": 8.556, "b": 9.672, "c": 6.824, "beta": 108.71}, "sites": [["Ba", "4e", 0, 0.1201, 0.25], ["Sc", "4e", 0, 0.6875, 0.25], ["B", "8f", 0.2108, 0.4109, 0.2061], ["O", "8f", 0.0971, 0.3289, 0.0693], ["O", "8f", 0.1389, 0.1421, 0.6819], ["O", "8f", 0.1789, 0.4527, 0.7274]], "relaxed_in": "r²SCAN", "starting_structure": "a calculated one from the Alexandria database"}, "values": {"band_gap_eV": 0.62, "gap_type": "indirect, but nearly direct", "valence_top_at": "Γ", "conduction_bottom_at": "zone-boundary point k = (0, 1, 0)", "least_direct_gap_eV": 0.64, "least_direct_gap_at": "zone-boundary point k = (0, 1, 0)", "sizes_of_the_largest_moments_within_atomic_spheres_μB": {"O": 0.16}}, "ground_state": {"method": "r²SCAN", "program": "dft", "energy_above_hull_meV_per_atom": 110, "band_gap_eV": 0.23, "magnetic_order": "ferromagnetic", "kind_of_order_is_decided_in_this_method": false}, "notes_on_the_results": {"notes": ["Both edges belong to the minority spin."]}, "run_times": {"this_property": ["HSE06 single point with band energies, 2 runs (20 atoms, 45 k-points, spin-polarised): 42 s (bands at 5 k-points) and 62 s (bands at 8 k-points) on 16 vCPUs (AMD EPYC)."]}}